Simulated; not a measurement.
{"title": "A matched pair for the selective deposition of HfO₂: HfCl₄, with Hacac as the inhibitor, on W(110) and on Si₃N₄", "precursor": "HfCl₄ [hafnium tetrachloride]", "inhibitor": "Hacac [acetylacetone (enol)]", "co-reactant": "H₂O [water]", "series": ["Selective deposition: each precursor, after Hacac [acetylacetone (enol)], on two surfaces. The first is bare W(110), and the second is amorphous Si₃N₄ with 4.3 NH₂ and 4.3 NH per nm²", "Selective deposition: HfCl₄ [hafnium tetrachloride], after each inhibitor, on two surfaces. The first is bare W(110), and the second is amorphous Si₃N₄ with 4.3 NH₂ and 4.3 NH per nm²"], "method": "Plane-wave PAW DFT, on periodic slabs. Learned potentials quenched any glass and proposed the poses and paths, and r²SCAN+rVV10 refined the lowest, so it gives the structures, bond lengths and charges. The other functionals' energies are single points on those structures, with hybrids only where the slab has a gap. A lower pose or path may exist, and only a few sorts of first reaction were searched. On a layer those were up to three sorts at what is left of the surface, and one attack on the inhibitor.", "known_errors": "Such calculations failed our test of whether they predict a measured selectivity. A kinetic rule, which we fixed beforehand, turned their energies into a call of growth on one surface, on the other, or with no selectivity. It was right for 22 of 50 published cases (44%), where always saying “no selectivity” is right for 25. Of the 25 selective cases it got 6 and had 3 backwards, and it called 9 of the other 25 selective. Where all the functionals agreed it was right for 19 of 38. On 24 further cases it got 11, as does that same guess. This tests the slabs, the energies and that rule together, and says nothing of any one energy's accuracy. The simpler comparisons of rates that are given here weren't tested themselves, and neither they nor the methods' agreement should be read as a forecast of whether or where a film grows. Each surface is one small, ideal patch, which is taken to stay as it is. A rate is that of the most reactive site that was found, however scarce, so a face with few such sites can seem as reactive as one with many. Steps, grain boundaries, dirt, later reactions, the precursor's decomposition in the gas and the growth of nuclei are left out, so a ratio of first steps' rates isn't a film's selectivity. This method's transition states missed our check against measurements: r²SCAN+rVV10 put 18 of 19, mostly of small molecules on silicon and metals, lower against the gas than experiments do, and was off by 0.38 eV on average (76% of their mean size, or 3.7 decades in a rate at 250 °C), and rev-vdW-DF2 by 0.30 eV (59%). A second check judged r²SCAN+rVV10's mean errors by pass marks that we fixed beforehand. Its measurements are mostly of small molecules, and its desorptions mostly of weakly bound ones, near 200 K. The 55 free-energy barriers to desorption from metals were 22% off, mostly too high, which passes, but is no better than guessing one value for all (rev-vdW-DF2 was 30% off, mostly too low, and misses). Without Au and Ag r²SCAN+rVV10's error is 32%, which would miss. The 31 on bare oxides and graphite were 18% off, which passes (rev-vdW-DF2 was 29% off, and misses). The 20 prefactors of desorption were 1.5 decades off, mostly too high, which only just passes, but is no better than guessing one value for all. The 16 free-energy barriers to a first reaction on metals were 26% off, mostly too low, which misses (rev-vdW-DF2 was 26% off, mostly too low, and misses). The 14 free-energy barriers to a layer's decomposition on metals were 51% off, mostly too high, which misses, and is no better than guessing one value for all (rev-vdW-DF2 was 50% off, and misses). The worst was four times too high, in a perfect layer that left its fragments no free site, and 3 more layers gave no value. The 10 chances that a precursor reacts at a collision were 4.2 decades off, too high in 8, which misses, and is no better than guessing one value for all (rev-vdW-DF2 was 4.0 decades off, too high in 8, and misses). About half of those references are our estimates from the dose that saturates a face, whereas the calculation is for its best site. The 12 chances that H₂ or CH₄ reacts at a collision with a metal were 1.6 decades off, too high in 12, which passes (rev-vdW-DF2 was 1.0 decades off, too high in 10, and passes). The 43 full layers' densities were 27% off, which misses. On metals the outcome was right for 42 of 43 molecules that react on heating, and 18 of 27 that leave whole, which misses. Another 5 of its slowest cases hadn't ended. No rate was checked for a precursor of Mo, Ru or Hf, on a native oxide, or for any precursor on a layer. The Si₃N₄ slab isn't in its lowest form. The values here count from the slab as it was prepared, unless they say otherwise.", "definitions": "Energies are electronic ones, in eV, with no zero-point term. A binding energy, a top and a reaction energy count from the surface and the molecule apart, and are negative where they lie lower. A reaction's top is its highest saddle, or what stands in for one, and its products may lie higher still. Its barrier is that top above the whole molecule's bound state, as it's given. No barrier was searched between that state and the gas or a path's start, so the desorption barrier is taken as the binding's size. A reaction's values are those of the site where its path was followed, and its product may lie lower at another. A table of the fastest reaction's rates takes each method's own fastest at each temperature. But on a layer each reaction's way in from the gas was followed too, and gives the top where it's the harder step. A layer's loss counts from the intact layer, with any co-reactant apart. It's that of one of the better-held molecules, so a weaker one may go sooner, and the last ones later. A method that has no value for it is given r²SCAN+rVV10's in the fates. Those and the uptakes are a freshly dosed layer's, before any co-reactant. A star marks what is bound to the surface, and ·H a molecule or ligand that has taken up a hydrogen.", "rates": {"about": "Rates are by transition-state theory, from each named method's energies on r²SCAN+rVV10's structures, with a value for each temperature. The spread is the range of the methods' logarithms. rev-vdW-DF2 and optB88-vdW are close kin, so their agreement shows little. Gases are ideal, with their translation, rigid rotation, symmetry number and spin. Calculated vibrations are r²SCAN+rVV10's harmonic ones, of the whole molecule and of the surface's light atoms that it engages. A small imaginary one counts as real, and any under 50 cm⁻¹ is raised to that. Vibrations from the clean face are r²SCAN+rVV10's harmonic ones for the same sort of state without the inhibitor, so they leave out any entropy that crowding takes. Estimated vibrations come from a rule of ours, which turns a gas's rigid motions into soft vibrations and is fitted to calculated ones, so their prefactors are only typical ones. On 919 calculated states, most of them outside that fit, it misses the free energy's thermal part by 12% on average (about 13-fold in a rate at 280 °C), and by far more with bulky ligands, so it's shifted to match a like calculated state where there is one. Every site is taken to cover 0.2 nm², to match the calculated one, to ignore its neighbours and to trap each molecule that strikes it while it's empty. Desorption follows from that by detailed balance. “At once” marks a constant over kT/h, about 10¹³ s⁻¹, where this theory fails and no spread is given. A reaction's rate is how fast an unreacted site is converted for good, if that were its only reaction. A product can fall back until its by-product leaves, or until a further step uses it up, which is assumed to take a second. Only the time that a site spends unreacted is counted, so a rate can exceed that step's. A layer's group that leaves as a molecule counts as lost only once it's in the gas. An H atom that splits off an arriving molecule on a metal is assumed not to return. The rate includes the wait for a molecule, so it can't exceed the collisions, and methods that all reach that limit may still differ on the barrier. Tunnelling, other conformers and a weakly bound molecule's free gliding are left out, so the spread isn't the whole error. These are single steps on an ideal face, and not rates of growth.", "celsius": [150, 250, 350], "pressures_Pa": {"precursor": 10, "inhibitor": 100, "co-reactant": 100}}, "surfaces": {"W(110)": {"is": "bare W(110)", "work_function_eV": {"r²SCAN+rVV10": 4.99}}, "Si₃N₄": {"is": "amorphous Si₃N₄ with 4.3 NH₂ and 4.3 NH per nm²", "note": "This is one patch of 1.2 nm² of one glass, whose sites differ from each other and from other patches'. Its top has tetrahedra that share an edge, which may be unusually reactive.", "slab's_band_edges_from_the_vacuum_eV": {"r²SCAN+rVV10": {"highest_filled": -4.53, "lowest_empty": -0.76}, "HSE06-D3(BJ)": {"highest_filled": -5.15, "lowest_empty": -0.75}}}}, "precursor_on_the_clean_surfaces": {"W(110)": {"cell": "1.13 nm², 64 atoms before the gas, 3×3 k-points and 510 eV", "whole_molecule": {"held_by": "4 bonds between its Hf and the face's W and 3 bonds between its Cl and the face's W", "shortest_distances_Å": {"its Hf to the face's W": 2.76, "its Cl to the face's W": 2.51}, "its_most_stretched_bond": "Hf–Cl, by 10%", "bader_charge_of_the_bound_molecule_e": -0.65, "binding_energy_eV": {"r²SCAN+rVV10": -3.09, "rev-vdW-DF2": -2.74, "optB88-vdW": -2.7, "spread": "0.39 eV (13%)"}, "vibrations": "calculated", "desorption": {"log10_prefactor_per_second_at_250_C": 17.4, "log10_rate_constant_per_second": {"r²SCAN+rVV10": [-18.1, -11.3, -6.7], "rev-vdW-DF2": [-14.0, -8.0, -3.9], "optB88-vdW": [-13.5, -7.6, -3.6], "spread": [4.6, 3.7, 3.1]}}}, "fastest_reaction_by_r²SCAN+rVV10_at_250_C": {"equation": "HfCl₄ → HfCl₃* + Cl*", "doubts": ["Some of these results are doubtful; see the notes after them."], "sort": "scission of its Hf–Cl bond", "lengths_at_its_top_Å": {"Hf–Cl, parting": 3.27}, "bader_charge_of_the_gas's_atoms_at_its_end_e": -1.16, "reaction_energy_eV": {"rev-vdW-DF2": -2.66, "optB88-vdW": -2.48}, "vibrations": "calculated", "log10_prefactor_per_second_at_250_C": 12.2, "notes_on_the_results": {"doubts": ["By r²SCAN+rVV10 at 250 °C its product mostly falls back, so its rate rests on the assumed further step, and would be higher if that is quicker, as when its parts move apart on the metal or one of them desorbs."]}}}, "Si₃N₄": {"cell": "1.16 nm², 105 atoms before the gas, 1×1 k-points and 510 eV", "whole_molecule": {"held_by": "2 bonds between its Hf and the face's N and 1 hydrogen bond between its Cl and the face's H", "shortest_distances_Å": {"its Hf to the face's N": 2.32, "its Cl to the face's H": 2.37}, "its_most_stretched_bond": "Hf–Cl, by 7%", "bader_charge_of_the_bound_molecule_e": -0.2, "binding_energy_eV": {"r²SCAN+rVV10": -2.08, "rev-vdW-DF2": -1.84, "optB88-vdW": -2.03, "HSE06-D3(BJ)": -2.35, "ωB97M-V": -2.29, "spread": "0.51 eV (25%)"}, "vibrations": "calculated", "desorption": {"log10_prefactor_per_second_at_250_C": 17.7, "log10_rate_constant_per_second": {"r²SCAN+rVV10": [-5.6, -1.1, 1.9], "rev-vdW-DF2": [-2.8, 1.1, 3.8], "optB88-vdW": [-5.0, -0.7, 2.3], "HSE06-D3(BJ)": [-8.9, -3.8, -0.3], "ωB97M-V": [-8.2, -3.2, 0.1], "spread": [6.1, 4.9, 4.1]}}}, "fastest_reaction_by_r²SCAN+rVV10_at_250_C": {"equation": "N–H* + HfCl₄ → N–HfCl₃* + HCl", "sort": "exchange of its Cl with the face's N–H", "lengths_at_its_top_Å": {"N–H, parting": 1.52, "Hf–Cl, parting": 4.18, "Hf–N, forming": 2.13}, "reaction_energy_with_the_by_product_in_the_gas_eV": {"r²SCAN+rVV10": -0.81, "rev-vdW-DF2": -0.64, "optB88-vdW": -0.76, "HSE06-D3(BJ)": -1.02, "ωB97M-V": -0.99, "spread": "0.38 eV (47%)"}, "desorption_barrier_of_the_by_product_eV": {"r²SCAN+rVV10": 0.48, "rev-vdW-DF2": 0.44, "optB88-vdW": 0.48, "HSE06-D3(BJ)": 0.49, "ωB97M-V": 0.37, "spread": "0.12 eV (25%)"}, "vibrations": "calculated", "log10_prefactor_per_second_at_250_C": 12.0}}}, "inhibitor_on_the_clean_surfaces": {"W(110)": {"cell": "1.13 nm², 64 atoms before the gas, 3×3 k-points and 540 eV", "whole_molecule": {"held_by": "2 bonds between its O and the face's W and 6 bonds between its C and the face's W", "shortest_distances_Å": {"its O to the face's W": 2.01, "its C to the face's W": 2.2}, "its_most_stretched_bond": "C–O, by 11%", "bader_charge_of_the_bound_molecule_e": -1.36, "binding_energy_eV": {"r²SCAN+rVV10": -3.12, "rev-vdW-DF2": -2.61, "optB88-vdW": -2.42, "spread": "0.70 eV (22%)"}, "vibrations": "calculated", "desorption": {"log10_prefactor_per_second_at_250_C": 20.7, "log10_rate_constant_per_second": {"r²SCAN+rVV10": [-16.9, -9.7, -4.8], "rev-vdW-DF2": [-10.7, -4.7, -0.6], "optB88-vdW": [-8.5, -2.9, 0.9], "spread": [8.4, 6.8, 5.7]}}}, "fastest_reaction_by_r²SCAN+rVV10_at_250_C": {"equation": "Hacac → C₅H₇O₂* + H*, by C–H scission", "doubts": ["Some of these results are doubtful; see the notes after them."], "sort": "scission of one of its C–H bonds", "lengths_at_its_top_Å": {"C–H, parting": 1.46}, "bader_charge_of_the_gas's_atoms_at_its_end_e": -1.91, "vibrations": "calculated", "log10_prefactor_per_second_at_250_C": 13.2, "notes_on_the_results": {"doubts": ["Its reaction energy is that of a lower form of the product, to which no way was calculated."]}}, "other_reactions": [{"equation": "Hacac → acac* + H*, by O–H scission"}]}, "Si₃N₄": {"cell": "1.16 nm², 105 atoms before the gas, 1×1 k-points and 540 eV", "whole_molecule": {"held_by": "2 hydrogen bonds between its O and the face's H", "shortest_distances_Å": {"its O to the face's H": 2.11}, "bader_charge_of_the_bound_molecule_e": 0.0, "binding_energy_eV": {"r²SCAN+rVV10": -0.72, "rev-vdW-DF2": -0.67, "optB88-vdW": -0.85, "HSE06-D3(BJ)": -0.76, "ωB97M-V": -0.76, "spread": "0.18 eV (25%)"}, "vibrations": "calculated", "desorption": {"log10_prefactor_per_second_at_250_C": 17.4, "log10_rate_constant_per_second": {"r²SCAN+rVV10": [10.2, 11.6, 12.5], "rev-vdW-DF2": [10.8, 12.0, 12.9], "optB88-vdW": [8.6, 10.3, 11.4], "HSE06-D3(BJ)": [9.7, 11.2, 12.2], "ωB97M-V": [9.6, 11.1, 12.1], "spread": [2.2, 1.7, 1.5]}}}, "fastest_reaction_by_r²SCAN+rVV10_at_250_C": {"equation": "NH₂* + Hacac → acac* + NH₃ (one of its paths)", "doubts": ["Its top is the highest structure on the lowest way through all that DFT's search calculated, and may be no true saddle.", "Some of these results are doubtful; see the notes after them."], "sort": "condensation of its O–H with the face's N–H group", "lengths_at_its_top_Å": {"O–H, parting": 1.83, "H–N, forming": 1.02, "Si–O, forming": 1.73}, "reaction_energy_with_the_by_product_in_the_gas_eV": {"r²SCAN+rVV10": -0.43, "rev-vdW-DF2": -0.37, "optB88-vdW": -0.56, "HSE06-D3(BJ)": -0.5, "ωB97M-V": -0.58, "spread": "0.21 eV (49%)"}, "vibrations": "calculated", "log10_prefactor_per_second_at_250_C": 11.9, "notes_on_the_results": {"doubts": ["An approximate top stands in for its transition state, so its rate is rough."]}}, "other_reactions": [{"equation": "Hacac → acac* + H*, by O–H scission, opening one of the face's Si–N bonds", "notes_on_the_results": {"doubts": ["At 250 °C its product mostly falls back."]}}, {"equation": "NH₂* + Hacac → acac* + NH₃ (one of its paths)", "r²SCAN+rVV10": {"reaction_energy_with_the_by_product_in_the_gas_eV": -0.04, "the_same_with_the_product_settled_to_a_lower_form_which_the_rates_do_not_use_eV": -0.2}}]}}, "inhibitor_layers": {"W(110)": {"form": "a layer of C₅H₇O₂ from Hacac, held by C–W and O–W bonds (Hacac → C₅H₇O₂* + ½ H₂)", "molecules_in_the_cell": 4, "molecules_per_nm2": 2.7, "height_Å": 4.1, "bonds_to_the_face": {"C–W": {"for_each_molecule": 4.0, "mean_Å": 2.34}, "O–W": {"for_each_molecule": 4.5, "mean_Å": 2.16}}, "share_of_the_face_hidden_from_above": 0.91, "widest_opening_from_above_Å": 1.3, "widest_opening_with_one_missing_Å": 5.1, "energy_of_adding_the_first_eV": {"r²SCAN+rVV10": -3.42, "rev-vdW-DF2": -3.03, "optB88-vdW": -3.04, "spread": "0.39 eV (11%)"}, "loss_by_H₂O": {"equation": "C₅H₇O₂* + H₂O → Hacac + OH*", "doubts": ["Some of these results are doubtful; see the notes after them."], "note": "In r²SCAN+rVV10 its top is crossed far faster than this, and the rate is set by the escape of what leaves.", "reaction_energy_with_the_by_product_adsorbed_eV": {"r²SCAN+rVV10": 0.06, "rev-vdW-DF2": 0.15, "optB88-vdW": 0.13, "spread": "0.09 eV"}, "reaction_energy_with_the_by_product_in_the_gas_eV": {"r²SCAN+rVV10": 2.45, "rev-vdW-DF2": 2.14, "optB88-vdW": 2.11, "spread": "0.34 eV (14%)"}, "the_same_with_the_product_settled_to_a_lower_form_which_the_rates_do_not_use_eV": {"r²SCAN+rVV10": 1.88, "rev-vdW-DF2": 1.63, "optB88-vdW": 1.62, "spread": "0.26 eV (14%)"}, "vibrations": "calculated", "notes_on_the_results": {"doubts": ["The layer is crowded, in that its weakest molecule gains 0.5 eV less than a lone one in r²SCAN+rVV10. Any one molecule's loss can relieve that, so a fast loss may only thin the layer."]}}}, "Si₃N₄": {"form": "a layer of C₅H₇O₂ from Hacac, held by O–Si bonds, in place of some of the face's NH₂ (Hacac + NH₂* → C₅H₇O₂* + NH₃)", "molecules_in_the_cell": 4, "molecules_per_nm2": 3.4, "height_Å": 4.0, "bonds_to_the_face": {"O–Si": {"for_each_molecule": 1.0, "mean_Å": 1.68}}, "hydrogen_bonds": {"the face's N–H to its O": {"for_each_molecule": 1.0, "mean_Å": 2.02}}, "share_of_the_face_hidden_from_above": 0.93, "widest_opening_from_above_Å": 1.2, "widest_opening_with_one_missing_Å": 3.9, "face's_protons_left_in_the_cell": {"N–H": 7}, "energy_of_adding_the_first_eV": {"r²SCAN+rVV10": -0.43, "rev-vdW-DF2": -0.37, "optB88-vdW": -0.56, "HSE06-D3(BJ)": -0.5, "ωB97M-V": -0.58, "spread": "0.21 eV (49%)"}, "notes_on_the_results": {"doubts": ["By r²SCAN+rVV10 this form wouldn't be taken up in 100 s at 100 Pa and then stay for a second, between 100 and 300 °C, so the layer may not form."]}}}, "precursor_on_a_full_layer": {"W(110)": {"cell": "1.48 nm², with 140 atoms in the slab and its layer, 2×2 k-points and a cutoff of 540 eV", "whole_molecule": {"held_by": "no bond or hydrogen bond, going by distances", "shortest_distances_Å": {"its Hf to an inhibitor's H": 2.77}, "height_of_its_Hf_above_the_undisturbed_layer's_highest_heavy_atom_Å": 3.1, "bader_charge_of_the_bound_molecule_e": -0.01, "binding_energy_eV": {"r²SCAN+rVV10": -0.41, "rev-vdW-DF2": -0.32, "optB88-vdW": -0.48, "spread": "0.16 eV (39%)"}, "vibrations": "estimated", "desorption": {"log10_rate_constant_per_second": {"r²SCAN+rVV10": ["at once", "at once", "at once"], "rev-vdW-DF2": ["at once", "at once", "at once"], "optB88-vdW": [12.1, 13.0, "at once"]}}}, "other_reactions": [{"equation": "[C₅H₇O₂]* + HfCl₄ → Cl* + [C₅H₇O₂]HfCl₃*, where the inhibitor's group is in square brackets", "doubts": ["Some of these results are doubtful; see the notes after them."], "notes_on_the_results": {"doubts": ["At 250 °C its product mostly falls back.", "Its saddle wasn't followed down to the reactants and the products."]}}]}, "Si₃N₄": "It isn't given here, since this layer isn't shown to stay at any of these temperatures, by any of the methods."}, "precursor_on_a_layer_with_one_molecule_missing": {"W(110)": {"cell": "1.48 nm², with 126 atoms in the slab and its layer, 2×2 k-points and a cutoff of 540 eV", "not_searched": ["No further reaction was searched, since in the learned potential the precursor reacts freely with the face itself."], "whole_molecule": {"held_by": "bonding of its Hf to the face's W and bonding of its Cl to the face's W", "shortest_distances_Å": {"its Cl to the face's W": 2.52, "its Hf to the face's W": 2.81}, "height_of_its_Hf_above_the_undisturbed_layer's_highest_heavy_atom_Å": -0.9, "bader_charge_of_the_bound_molecule_e": -0.73, "binding_energy_eV": {"r²SCAN+rVV10": -3.0, "rev-vdW-DF2": -2.57, "optB88-vdW": -2.6, "spread": "0.43 eV (14%)"}, "vibrations": "estimated", "desorption": {"log10_prefactor_per_second_at_250_C": 18.3, "log10_rate_constant_per_second": {"r²SCAN+rVV10": [-16.7, -10.0, -5.4], "rev-vdW-DF2": [-11.6, -5.9, -2.0], "optB88-vdW": [-12.0, -6.2, -2.3], "spread": [5.1, 4.1, 3.4]}}}, "fastest_reaction_by_r²SCAN+rVV10_at_250_C": {"equation": "HfCl₄ → HfCl₃* + Cl*", "doubts": ["Some of these results are doubtful; see the notes after them."], "sort": "scission of its Hf–Cl bond", "lengths_at_its_top_Å": {"Hf–Cl, parting": 2.99}, "reaction_energy_eV": {"r²SCAN+rVV10": -2.96, "rev-vdW-DF2": -2.53, "optB88-vdW": -2.5, "spread": "0.46 eV (16%)"}, "vibrations": "from the clean face and estimated", "log10_prefactor_per_second_at_250_C": 13.1, "notes_on_the_results": {"doubts": ["By r²SCAN+rVV10 at 250 °C its product mostly falls back, so its rate rests on the assumed further step, and would be higher if that is quicker, as when its parts move apart on the metal or one of them desorbs."]}}, "other_reactions": [{"equation": "HfCl₄ → its products* (Hf–Cl parted)", "doubts": ["Some of these results are doubtful; see the notes after them."], "r²SCAN+rVV10": {"reaction_energy_eV": -2.67}, "notes_on_the_results": {"doubts": ["No barrier was found.", "At 250 °C its product mostly falls back.", "That nothing hinders its way from the gas is the learned potential's finding alone."]}}]}, "Si₃N₄": "It isn't given here, since this layer isn't shown to stay at any of these temperatures, by any of the methods."}, "comparison": {"about": "These are calculated steps on ideal slabs, and no forecast of whether or where a film grows, even where the methods agree. A rule that we built on such steps called 22 of 50 published cases of selective deposition rightly (44%), where always saying “no selectivity” gets 25. What follows comes from the same states as the rates above. The precursor's uptake is how often an empty site gains it for at least a second. Where the bound molecule stays that long, every collision is assumed to count, less any that a calculated saddle before that state turns back. Otherwise it's the collisions times the chance of its likeliest reaction that leaves its central atom there. It has a range where a product can fall back or carry that atom off, or where the whole molecule, if it ignored its neighbours, would fill most sites but leaves within a second, as the further step that uses that state up takes a second or no time. Where r²SCAN+rVV10 has a by-product leave within that second, its calculated exit is the further step, and gives no range. By our own criterion the inhibitor stays where a lone molecule takes the layer's form within 100 s at 100 Pa, and then can't return to the gas within a second. A form that loses an H to a metal, or an acidic one to a bare metallic nitride's N or a metal's adsorbed O (whose hop to the metal is assumed), stays instead unless it's over 0.2 eV uphill in free energy, with that H adsorbed or gone as H₂ at 0.1 Pa, and always where we lack the H's energy. The layer is then taken to be complete, unless heat removes one of its molecules, or takes one over the top of a scission on a metal (other than a β hydrogen's), within a second, which may only thin it, and the precursor then has no rate. Nor has it where a form that wouldn't last crosses such a top, or loses one of two fragments other than H, sooner than it returns to the gas. Otherwise, where no form stays the surface is taken to be clean, though a few molecules may still break there, and where only another form does, whose layer wasn't calculated, the precursor has no rate. A layer is full by our own cut-off on what a further molecule gains, and a missing molecule's site is as it was before the inhibitor came. Further bonds, cross-links and reactions of a molecule's leftover ligands are left out, and only a few sorts of loss were searched. A form that has given off a by-product is assumed not to return, though on a hydroxylated oxide it might, by taking a neighbouring OH's proton.", "the_inhibitor's_fate": {"W(110)": {"note": "These leave out its decomposition, which has no calculated rate.", "r²SCAN+rVV10": ["stays unless it decomposes", "stays unless it decomposes", "stays unless it decomposes"], "rev-vdW-DF2": ["stays unless it decomposes", "stays unless it decomposes", "stays unless it decomposes"], "optB88-vdW": ["stays unless it decomposes", "stays unless it decomposes", "stays unless it decomposes"]}, "Si₃N₄": {"r²SCAN+rVV10": ["reacts too slowly to stay", "reacts too slowly to stay", "reacts too slowly to stay"], "rev-vdW-DF2": ["reacts too slowly to stay", "reacts too slowly to stay", "reacts too slowly to stay"], "optB88-vdW": ["reacts too slowly to stay", "reacts too slowly to stay", "reacts too slowly to stay"], "HSE06-D3(BJ)": ["reacts too slowly to stay", "reacts too slowly to stay", "reacts too slowly to stay"], "ωB97M-V": ["reacts too slowly to stay", "reacts too slowly to stay", "reacts too slowly to stay"]}}, "log10_of_the_precursor's_uptake_on_W(110)_over_that_on_Si₃N₄": {"without the inhibitor": {"r²SCAN+rVV10": [0.0, 0.0, 0.0], "rev-vdW-DF2": [0.0, 0.0, 0.0], "optB88-vdW": [0.0, 0.0, 0.0], "spread": [0.0, 0.0, 0.0]}}, "at_250_C": {"the inhibitor": "By r²SCAN+rVV10, on W(110) the inhibitor stays unless it decomposes, and on Si₃N₄ it reacts too slowly to stay. On W(110) the layer's form comes from scission of its O–H bond, but a lone molecule mostly reacts by scission of one of its C–H bonds, from which no way to that form was calculated. On W(110) no rate is given for the layer's loss by heat. On Si₃N₄ the inhibitor would react in about 10^4.3 s, so a longer dose or a slightly lower barrier would leave some of it. On Si₃N₄ the inhibitor's own barrier is rough, as its top is no saddle.", "without the inhibitor": "By r²SCAN+rVV10, on W(110) the precursor binds by 3.1 eV and stays, and is assumed to be taken up at every collision, which is an upper limit, as any barrier on its way in is left out. On Si₃N₄ the precursor binds by 2.1 eV and stays, and is assumed to be taken up at every collision, which is an upper limit, as any barrier on its way in is left out. Its calculated uptake is within tenfold on the two by all 3 methods. It's over 1 s⁻¹ on both by all 3 methods."}}}